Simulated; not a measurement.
{"formula": "BaSbF7", "space_group": "P-1", "property": "electronic permittivity and Born charges", "method": {"name": "HSE06 perturbation theory, with the ions held, on the structure from r²SCAN", "program": "dft", "known_error": "In our tests of HSE06 on 19 crystals without moments, the electronic permittivity was typically 2% from the measured one, and at worst 35% too low."}, "notes": ["The indices and the reflectance, at normal incidence, hold well below the gap and above the vibrations, and the polarisability is by Clausius and Mossotti's relation. A single permittivity is a mean over directions, and the single index and the reflectance follow from the mean electronic permittivity. The principal indices are listed lowest first, and the birefringence is their spread.", "Tensors have x along a and y in the plane of a and b, and a Born tensor is that of the atom at its site's listed position, with a row for each direction of the field. An element's sites are numbered in the structure's order.", "The structure's stability wasn't tested in HSE06.", "The values leave out spin–orbit coupling.", "The remaining notes are on the crystal's structure and ground state.", "The gap of a halide in r²SCAN is typically 25 to 35% too narrow, by our tests."], "structure": {"cell": {"a": 4.814, "b": 7.635, "c": 7.823, "alpha": 107.24, "beta": 102.82, "gamma": 90.29}, "sites": [["Ba", "2i", 0.1641, 0.3441, 0.2804], ["Sb", "2i", 0.3541, 0.1822, 0.7834], ["F", "2i", 0.0667, 0.0553, 0.8434], ["F", "2i", 0.1143, 0.1814, 0.5569], ["F", "2i", 0.2111, 0.4054, 0.9062], ["F", "2i", 0.2892, 0.5657, 0.6055], ["F", "2i", 0.3516, 0.6897, 0.2654], ["F", "2i", 0.4107, 0.8027, 0.9815], ["F", "2i", 0.4892, 0.9537, 0.6758]], "relaxed_in": "r²SCAN", "starting_structure": "a guess, made by putting other elements into another crystal's structure, and relaxing or resizing it with learned potentials"}, "values": {"electronic_permittivity": 2.19, "refractive_index": 1.48, "principal_refractive_indices": [1.465, 1.481, 1.488], "birefringence": 0.023, "reflectance_below_the_gap": 0.037, "electronic_polarisability_Å3_per_formula_unit": 9.03, "electronic_permittivity_tensor": [[2.21, 0, -0.01], [0, 2.15, 0.01], [-0.01, 0.01, 2.2]], "born_charges_e": [{"site": "Ba", "mean": 2.69, "tensor": [[2.92, 0.04, 0.01], [-0.02, 2.5, 0.07], [-0.05, 0.08, 2.65]]}, {"site": "Sb", "mean": 4.21, "tensor": [[4.18, -0.05, -0.08], [0.06, 4.18, 0.01], [0.01, -0.01, 4.26]]}, {"site": "F1", "mean": -0.94, "tensor": [[-1.07, -0.32, 0.1], [-0.31, -1.0, 0.03], [0.07, 0, -0.76]]}, {"site": "F2", "mean": -0.92, "tensor": [[-0.72, 0.04, -0.16], [0.03, -0.79, 0.24], [-0.16, 0.24, -1.24]]}, {"site": "F3", "mean": -0.94, "tensor": [[-0.85, 0.25, 0.14], [0.24, -1.06, -0.15], [0.14, -0.11, -0.9]]}, {"site": "F4", "mean": -1.3, "tensor": [[-1.67, 0.01, 0.02], [0.01, -0.9, -0.2], [0.01, -0.2, -1.32]]}, {"site": "F5", "mean": -0.92, "tensor": [[-1.06, -0.35, 0.08], [-0.35, -1.05, 0.07], [0.08, 0.11, -0.66]]}, {"site": "F6", "mean": -0.95, "tensor": [[-0.88, 0.05, -0.22], [0.03, -0.7, 0.1], [-0.23, 0.1, -1.27]]}, {"site": "F7", "mean": -0.93, "tensor": [[-0.85, 0.33, 0.11], [0.32, -1.18, -0.18], [0.13, -0.21, -0.76]]}]}, "ground_state": {"method": "r²SCAN", "program": "dft", "energy_above_hull_meV_per_atom": 0, "magnetic_order": "none"}, "run_times": {"this_property": ["HSE06 single point (18 atoms, 12 k-points): 10 s on 16 vCPUs (AMD EPYC).", "HSE06 DFPT permittivity and Born charges with their ground state (18 atoms, 12 k-points, further k-points of its own for the field's response): 68 s on 16 vCPUs (AMD EPYC).", "Together these used 21 vCPU-minutes."]}}